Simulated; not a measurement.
{"formula": "C6H11NO", "space_group": "C2/c", "property": "electric field gradients and quadrupole couplings", "method": {"name": "r²SCAN+rVV10", "program": "dft", "known_error": "In our tests on 74 crystals, 83 quadrupole couplings of various elements lay typically 10% from the measured ones, and within 25% four times in five, though small ones can be far off."}, "notes": ["The gradients are for atoms at rest. Vzz is the tensor's principal value of largest size. A coupling is the size of eQVzz/h, for the isotope's tabulated quadrupole moment Q (Stone, IAEA, INDC(NDS)-0833, 2021). A site's number counts its element's sites in the structure's order.", "Our tests had no ²H, and no ¹⁴N in a molecule. Where water or a CH₃, NH₃ or NH₄ group turns, a measured coupling is an average, and can be far smaller.", "The remaining notes are on the crystal's structure and ground state.", "In a crystal of molecules, the gap in r²SCAN+rVV10 was typically 35 to 45% narrower than by G₀W₀ in our tests."], "caution": "Some of these results are doubtful; see the notes after them.", "values": {"sites": {"C1": {"Vzz_1e21_V_per_m2": 0.85, "asymmetry": 0.79}, "C2": {"Vzz_1e21_V_per_m2": -0.49, "asymmetry": 0.34}, "C3": {"Vzz_1e21_V_per_m2": -0.92, "asymmetry": 0.63}, "C4": {"Vzz_1e21_V_per_m2": -0.52, "asymmetry": 0.98}, "C5": {"Vzz_1e21_V_per_m2": 3.82, "asymmetry": 0.45}, "C6": {"Vzz_1e21_V_per_m2": 2.95, "asymmetry": 0.23}, "H1": {"Vzz_1e21_V_per_m2": 2.71, "asymmetry": 0.03, "isotope": "2H", "quadrupole_coupling_size_MHz": 0.187, "highest_NQR_line_MHz": 0.142}, "H2": {"Vzz_1e21_V_per_m2": 2.78, "asymmetry": 0.02, "isotope": "2H", "quadrupole_coupling_size_MHz": 0.192, "highest_NQR_line_MHz": 0.145}, "H3": {"Vzz_1e21_V_per_m2": 2.73, "asymmetry": 0.03, "isotope": "2H", "quadrupole_coupling_size_MHz": 0.189, "highest_NQR_line_MHz": 0.143}, "H4": {"Vzz_1e21_V_per_m2": 2.82, "asymmetry": 0.03, "isotope": "2H", "quadrupole_coupling_size_MHz": 0.195, "highest_NQR_line_MHz": 0.148}, "H5": {"Vzz_1e21_V_per_m2": 2.71, "asymmetry": 0.03, "isotope": "2H", "quadrupole_coupling_size_MHz": 0.187, "highest_NQR_line_MHz": 0.142}, "H6": {"Vzz_1e21_V_per_m2": 2.57, "asymmetry": 0.02, "isotope": "2H", "quadrupole_coupling_size_MHz": 0.178, "highest_NQR_line_MHz": 0.134}, "H7": {"Vzz_1e21_V_per_m2": 2.73, "asymmetry": 0.03, "isotope": "2H", "quadrupole_coupling_size_MHz": 0.188, "highest_NQR_line_MHz": 0.143}, "H8": {"Vzz_1e21_V_per_m2": 2.73, "asymmetry": 0.03, "isotope": "2H", "quadrupole_coupling_size_MHz": 0.188, "highest_NQR_line_MHz": 0.143}, "H9": {"Vzz_1e21_V_per_m2": 2.59, "asymmetry": 0.06, "isotope": "2H", "quadrupole_coupling_size_MHz": 0.179, "highest_NQR_line_MHz": 0.137}, "H10": {"Vzz_1e21_V_per_m2": 2.75, "asymmetry": 0.07, "isotope": "2H", "quadrupole_coupling_size_MHz": 0.19, "highest_NQR_line_MHz": 0.146}, "H11": {"Vzz_1e21_V_per_m2": 2.71, "asymmetry": 0.23, "isotope": "2H", "quadrupole_coupling_size_MHz": 0.188, "highest_NQR_line_MHz": 0.151}, "O": {"Vzz_1e21_V_per_m2": -13.8, "asymmetry": 0.48, "isotope": "17O", "quadrupole_coupling_size_MHz": 8.54, "highest_NQR_line_MHz": 2.46}, "N": {"Vzz_1e21_V_per_m2": -6.95, "asymmetry": 0.43, "Vzz_axis": "at 88° to the line to its nearest atom, an H", "isotope": "14N", "quadrupole_coupling_size_MHz": 3.44, "highest_NQR_line_MHz": 2.95}}}, "structure": {"cell": {"a": 18.39, "b": 7.458, "c": 9.509, "beta": 110.78}, "sites": [["C", "8f", 0.0408, 0.2421, 0.0957], ["C", "8f", 0.0731, 0.3211, 0.9819], ["C", "8f", 0.09, 0.0883, 0.1899], ["C", "8f", 0.152, 0.4129, 0.0517], ["C", "8f", 0.1576, 0.1539, 0.3227], ["C", "8f", 0.2159, 0.287, 0.1474], ["H", "8f", 0.0182, 0.1923, 0.463], ["H", "8f", 0.0312, 0.4168, 0.9103], ["H", "8f", 0.0355, 0.3476, 0.1718], ["H", "8f", 0.0551, 0.0046, 0.2354], ["H", "8f", 0.0786, 0.2128, 0.9083], ["H", "8f", 0.111, 0.0046, 0.1176], ["H", "8f", 0.1475, 0.4727, 0.6206], ["H", "8f", 0.1698, 0.4675, 0.962], ["H", "8f", 0.2136, 0.1612, 0.0865], ["H", "8f", 0.2271, 0.1532, 0.8327], ["H", "8f", 0.2419, 0.2063, 0.6117], ["O", "8f", 0.1612, 0.1223, 0.4539], ["N", "8f", 0.2129, 0.249, 0.2956]], "relaxed_in": "r²SCAN+rVV10", "starting_structure": "a measured one from the Crystallography Open Database"}, "ground_state": {"method": "r²SCAN+rVV10", "program": "dft", "energy_above_hull_meV_per_atom": 86, "magnetic_order": "none"}, "notes_on_the_results": {"notes": ["By Löwdin's projections, N's p orbital along the axis of Vzz holds 1.60 electrons, and the two across it 1.24 each on average. These counts move charge from anions to cations, so they compare only between sites with like neighbours, and to about 0.03 electron. In our tests such counts followed large changes of a gradient, but not always those of about 10%.", "Where the asymmetry is near 1, Vzz's sign and axis say little.", "The remaining notes are on the crystal's structure and ground state.", "Its volume ends 8% smaller than in the measured structure from which it began. The calculation leaves out thermal and zero-point expansion."]}, "run_times": {"this_property": ["r²SCAN+rVV10 single point with electric field gradients (76 atoms, 60 k-points): 15 s on 16 vCPUs (AMD EPYC).", "r²SCAN+rVV10 single point (76 atoms, 60 k-points): 29 s on 16 vCPUs (AMD EPYC).", "Together these used 12 vCPU-minutes."]}}